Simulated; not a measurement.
{"formula": "NdPt2", "space_group": "Fd-3m", "property": "relaxed structure and ground state", "method": {"name": "rev-vdW-DF2", "program": "VASP 6.6.1", "in_general": "The crystal is relaxed with density functional theory in VASP, a plane-wave PAW code, using rev-vdW-DF2, a nonlocal van der Waals functional, with spin. DFT starts from a learned potential's guess (PET-MAD or PET-OMat) where that lies near the starting structure, and from the starting structure too where the guess goes far. A few collinear magnetic orders are tried wherever a moment survives, and the relaxation keeps the starting symmetry unless such an order lowers it. All this is at 0 K, for perfectly ordered crystals, without zero-point energy, spin–orbit coupling or a Hubbard U. VASP gives the energies, forces and stresses, and our own optimiser moves the atoms and the cell, with the stress corrected for the finite cutoff.", "caveats": ["Holding 4f in the core can leave false steps in formation energy against La and Lu, which keep it in the valence. We haven't measured them in rev-vdW-DF2. A frozen 4f shell overstates the lanthanides' contraction. In our r²SCAN tests against measured cells, insulators' volumes were typically 2% too large with Pr or Nd and 1 to 2% too small with Dy to Tm, against 0.5% too large with Y, La or Lu.", "Our PAW files hold the 4f electrons of Nd in the core, as those of a trivalent ion, so its 4f moments and levels are left out unless a method treats that shell by name."]}, "notes": ["Nd is calculated as trivalent, with its 4f electrons held in the core, so their moment and levels are left out.", "Holding 4f in the core can leave false steps in formation energy against La and Lu, which keep it in the valence. We haven't measured them in rev-vdW-DF2. A frozen 4f shell overstates the lanthanides' contraction. In our r²SCAN tests against measured cells, insulators' volumes were typically 2% too large with Pr or Nd and 1 to 2% too small with Dy to Tm, against 0.5% too large with Y, La or Lu."], "structure": {"origin_choice": 2, "cell": {"a": 7.755}, "sites": [["Nd", "8a", 0.125, 0.125, 0.125], ["Pt", "16d", 0.5, 0.5, 0.5]], "relaxed_in": "rev-vdW-DF2", "starting_structure": "a measured one from the Crystallography Open Database", "before_relaxation": {"space_group": "Fd-3m", "origin_choice": 2, "cell": {"a": 7.694}, "sites": [["Nd", "8a", 0.125, 0.125, 0.125], ["Pt", "16d", 0.5, 0.5, 0.5]]}}, "values": {"volume_Å3_per_atom": 19.44, "density_g_per_cm3": 15.22, "formation_energy_eV_per_atom": -1.068, "band_gap_eV": 0.0, "magnetic_order_without_4f_moments": "none"}, "measured": ["Measured at an unlisted temperature: a = 7.694 Å (Compton and Matthias, Acta Crystallographica 12, 651, 1959; COD 2310887). The relaxed volume is 2.4% larger."], "notes_on_the_results": {"notes": ["Relaxed NdPt₂: space group Fd-3m, 6 atoms in the primitive cell, 19.44 Å³ per atom, 15.22 g/cm³", "Neighbours: Nd has 12 Pt at 3.22 Å and 4 Nd at 3.36 Å. Pt has 6 Pt at 2.74 Å and 6 Nd at 3.22 Å [icosahedron].", "Formation energy: −1.068 eV per atom, from double hcp Nd (space group P6_3/mmc) and fcc Pt (space group Fm-3m).", "Magnetism: no moments. No lower state came from starting with parallel spins. Nd's 4f moment is left out, since its 4f electrons are held in the core.", "Band gap (rev-vdW-DF2): none, so it is a metal. The density of states at the Fermi level, averaged over about 0.1 eV, is 0.31 per eV per atom."]}, "run_times": {"this_calculation": ["The learned potential PET-OMat, first guess at the structure, which DFT may not use (6 atoms): 8 s on 4 vCPUs (Intel Xeon).", "VASP, rev-vdW-DF2 single point, 4 runs (6 atoms): from 25 s (4×4×4 k-mesh, spin-polarised, light settings) to 39 s (6×6×6 k-mesh, spin-polarised, light settings) on 16 vCPUs, summing to 2.0 min.", "The learned potential PET-OMat, finite-difference Hessian to precondition DFT's relaxation (6 atoms): 10 s on 4 vCPUs (Intel Xeon).", "VASP, rev-vdW-DF2 relaxation (6 atoms, 6×6×6 k-mesh, 3 steps): 56 s on 16 vCPUs (AMD EPYC).", "VASP, rev-vdW-DF2 single point with band energies (6 atoms, 7×7×7 k-mesh, bands at 45 k-points): 46 s on 16 vCPUs (AMD EPYC).", "Together these used 61 vCPU-minutes."]}}